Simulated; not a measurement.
{"formula": "Ca3Au4Sn4", "space_group": "Immm", "property": "plasma frequency and Fermi velocity", "method": {"name": "r²SCAN", "program": "The DFT code and BoltzTraP2 26.3.1", "known_error": "In our tests on 28 metals, its plasma frequencies missed the measured ones by 13% in the median and were mostly too high, most of all in the magnets Fe and FeSn, at 1.7 and 2.6 times the measured."}, "notes": ["BoltzTraP2 interpolated the bands from 2392 irreducible k-points. The sums over the Fermi surface are at 300 K, without spin–orbit coupling. The plasma frequency is Drude's, unscreened. All electrons are taken to have one mean free path λ, which isn't calculated. Correlations that make electrons heavier are left out."], "values": {"plasma_frequency_eV": 3.83, "rms_fermi_velocity_1e5_m_per_s": 5.95, "resistivity_times_mean_free_path_1e-16_ohm_m2": 21.2, "lowest_plasma_frequency_eV": 3.55, "highest_plasma_frequency_eV": 4.29, "resistivity_times_mean_free_path_along_best_axis_1e-16_ohm_m2": 17.5, "resistivity_times_mean_free_path_along_worst_axis_1e-16_ohm_m2": 25.2}, "structure": {"cell": {"a": 4.358, "b": 7.746, "c": 15.641}, "sites": [["Ca", "2a", 0, 0, 0], ["Ca", "4j", 0.5, 0, 0.3798], ["Au", "4h", 0, 0.1825, 0.5], ["Au", "4i", 0, 0, 0.2228], ["Sn", "8l", 0, 0.3014, 0.336]], "relaxed_in": "r²SCAN", "starting_structure": "a calculated one from the Alexandria database"}, "ground_state": {"method": "r²SCAN", "program": "dft", "energy_above_hull_meV_per_atom": 82, "magnetic_order": "none"}, "notes_on_the_results": {"notes": ["The plasma frequency is 4.29 eV along a, 3.60 along b and 3.55 along c, with a root mean square of 3.83. On their own k-mesh, these sums have 0.38 states per eV and atom at the Fermi level.", "The resistivity times λ is 17.5 × 10⁻¹⁶ Ω m² along a, 22.4 along b and 25.2 along c, with a harmonic mean of 21.2."]}, "run_times": {"this_property": ["r²SCAN single point with band energies, 10 runs (11 atoms, 200 k-points): from 11 s (bands at 60 k-points) to 48 s (bands at 1,196 k-points) on 16 vCPUs (AMD EPYC), summing to 5.3 min.", "BoltzTraP2, band interpolation and Boltzmann transport, 5 runs (11 atoms, 7 bands): from 4 s (60 irreducible k-points) to 28 s (2,392 irreducible k-points) on 4 vCPUs (AMD EPYC), summing to 54 s.", "Together these used 88 vCPU-minutes."]}}